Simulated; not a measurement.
{"formula": "SrMg3Zn2", "space_group": "C2/m", "property": "plasma frequency and Fermi velocity", "method": {"name": "r²SCAN", "program": "The DFT code and BoltzTraP2 26.3.1", "known_error": "In our tests on 28 metals, its plasma frequencies missed the measured ones by 13% in the median and were mostly too high, most of all in the magnets Fe and FeSn, at 1.7 and 2.6 times the measured."}, "notes": ["BoltzTraP2 interpolated the bands from 12517 irreducible k-points. The sums over the Fermi surface are at 300 K, without spin–orbit coupling. The plasma frequency is Drude's, unscreened. All electrons are taken to have one mean free path λ, which isn't calculated. Correlations that make electrons heavier are left out."], "caution": "The crystal's structure or ground state is in some doubt; see the notes after the results.", "structure": {"cell": {"a": 16.797, "b": 4.551, "c": 8.437, "beta": 116}, "sites": [["Sr", "4i", 0.1512, 0, 0.0695], ["Mg", "4i", 0.0385, 0, 0.3621], ["Mg", "4i", 0.3178, 0, 0.5552], ["Mg", "4i", 0.4054, 0, 0.3174], ["Zn", "4i", 0.1901, 0, 0.6813], ["Zn", "4i", 0.4836, 0, 0.8442]], "relaxed_in": "r²SCAN", "starting_structure": "a calculated one from the Alexandria database"}, "values": {"plasma_frequency_eV": 4.8, "rms_fermi_velocity_1e5_m_per_s": 6.19, "resistivity_times_mean_free_path_1e-16_ohm_m2": 14.5, "lowest_plasma_frequency_eV": 3.93, "highest_plasma_frequency_eV": 5.45, "resistivity_times_mean_free_path_along_best_axis_1e-16_ohm_m2": 11.8, "resistivity_times_mean_free_path_along_worst_axis_1e-16_ohm_m2": 19.5}, "ground_state": {"method": "r²SCAN", "program": "dft", "energy_above_hull_meV_per_atom": 19, "magnetic_order": "none"}, "notes_on_the_results": {"notes": ["The plasma frequency is 5.45 eV along b, 4.89 at 14° from a and 3.93 at 14° from the normal to the ab plane, with a root mean square of 4.80. On their own k-mesh, these sums have 0.56 states per eV and atom at the Fermi level.", "The resistivity times λ is 11.8 × 10⁻¹⁶ Ω m² along b, 14.1 at 17° from a and 19.5 at 17° from the normal to the ab plane, with a harmonic mean of 14.5.", "The remaining notes are on the crystal's structure and ground state.", "Another structure of this formula, one from Alexandria in space group P6/mmm, lies 19 meV per atom below the crystal."]}, "run_times": {"this_property": ["r²SCAN single point with band energies, 17 runs (12 atoms, 200 k-points): from 12 s (bands at 85 k-points) to 66 s (bands at 2,086 k-points) on 16 vCPUs, summing to 11 min.", "BoltzTraP2, band interpolation and Boltzmann transport, 4 runs (12 atoms, 8 bands): from 5 s (85 irreducible k-points) to 18 s (1,566 irreducible k-points) on 4 vCPUs (AMD EPYC), summing to 38 s.", "BoltzTraP2, band interpolation and Boltzmann transport, 2 runs (12 atoms, 8 bands): 53 s (4,469 irreducible k-points) and 8.4 min (12,517 irreducible k-points) on 32 vCPUs (Intel Xeon).", "Together these used 7.9 vCPU-hours."]}}